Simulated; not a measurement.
{"material": "amorphous Ta₆₆Bi₁₄La₁₂Zr₈ oxide", "nominal_atomic_percent": {"Bi": 4.38, "La": 3.75, "O": 68.75, "Ta": 20.62, "Zr": 2.5}, "how_its_cells_were_made": "The learned potential PET-MAD-S 1.6 cooled 6 melts of about 101 atoms (starting temperature 4300 to 4500 K) at 94 to 99 K/ps, with its pressure corrected to DFT's, to 45% of their starting temperature, and then to 300 K in a few ps. VASP, in r²SCAN+rVV10 without spin, then relaxed each glass's atoms and volume at 0 K. Springs kept the hot anions from pairing. So fast a quench leaves more disorder than a real glass has, and the composition may really crystallise or unmix.", "cell": "Number 3 of 6. One cell's values scatter about the glass's.", "atoms_in_the_cell": {"Bi": 4, "La": 3, "O": 69, "Ta": 21, "Zr": 3}, "structure": {"method": "A learned potential's quench, last relaxed in r²SCAN+rVV10 by our DFT code.", "cubic_cell_side_angstrom": 11.162, "positions_angstrom": {"Bi": [[0.9, 10.54, 0.31], [8.2, 2.27, 6.07], [8.26, 8.13, 7.12], [1.71, 5.08, 6.01]], "La": [[7.87, 4.54, 0.81], [6.65, 7.89, 10.29], [4.37, 8.33, 7.37]], "O": [[5.87, 0.59, 10.15], [2.38, 9.72, 7.43], [10.46, 0.55, 10.33], [6.57, 4.58, 9.72], [7.36, 9.8, 0.3], [4.24, 10.29, 5.77], [2.08, 0.09, 9.78], [3.88, 2.01, 6.73], [8.65, 4.18, 7.96], [0.39, 5.83, 4.12], [9.69, 3.15, 1.35], [7.37, 2.94, 2.62], [8.6, 0.4, 8.17], [0.69, 5.59, 9.37], [1.51, 1.02, 1.47], [5.78, 5.2, 2.79], [3.67, 2.89, 2.45], [8.24, 6.19, 6.24], [5.75, 3.2, 0.78], [6.63, 8.66, 5.65], [3.3, 6.49, 3.19], [10.99, 9.98, 8.24], [8.62, 5.64, 3.02], [8.25, 6.86, 0.55], [1.65, 8.37, 9.76], [4.38, 3.0, 9.4], [10.77, 6.41, 1.47], [0.67, 2.92, 11.14], [3.14, 9.75, 0.46], [2.71, 4.19, 10.87], [9.21, 3.54, 4.57], [10.72, 5.05, 6.69], [3.7, 1.46, 0.14], [4.43, 11.14, 8.25], [9.65, 9.17, 2.22], [10.55, 7.33, 8.02], [10.5, 2.52, 8.81], [2.28, 4.09, 7.88], [8.04, 2.43, 10.54], [9.57, 7.66, 4.26], [1.2, 0.92, 7.26], [6.84, 9.51, 8.53], [6.33, 7.03, 7.85], [4.46, 9.04, 9.72], [2.39, 7.12, 7.43], [4.84, 7.52, 0.84], [3.82, 4.56, 5.12], [4.77, 8.77, 3.8], [7.26, 8.16, 2.58], [0.59, 8.36, 5.89], [3.87, 6.51, 9.65], [9.84, 4.55, 10.38], [8.88, 0.59, 1.74], [10.96, 10.64, 4.51], [10.98, 1.86, 3.43], [8.39, 1.01, 4.33], [10.18, 1.32, 6.35], [1.15, 8.27, 2.95], [2.27, 0.54, 4.97], [6.7, 4.19, 6.21], [8.42, 6.48, 8.89], [1.17, 3.09, 5.4], [6.53, 2.17, 8.22], [6.52, 10.76, 3.12], [1.52, 4.46, 1.96], [6.54, 0.13, 6.28], [2.03, 6.74, 0.72], [5.59, 2.57, 4.54], [4.9, 4.81, 7.7]], "Ta": [[3.88, 10.99, 10.2], [1.55, 6.29, 2.65], [2.43, 2.6, 1.02], [5.49, 3.37, 2.8], [3.16, 7.87, 10.84], [6.65, 0.2, 8.16], [1.01, 8.37, 7.88], [0.57, 1.4, 5.1], [7.0, 5.17, 7.89], [10.56, 0.65, 8.18], [7.92, 10.11, 1.97], [6.05, 2.55, 10.13], [3.46, 4.63, 9.13], [2.96, 0.31, 6.75], [9.97, 2.4, 10.65], [11.1, 8.85, 4.25], [10.1, 5.45, 8.5], [9.13, 2.08, 3.0], [4.86, 3.5, 6.11], [9.11, 7.24, 2.17], [5.82, 10.05, 4.77]], "Zr": [[5.24, 7.22, 2.73], [9.58, 5.49, 4.9], [0.57, 5.01, 0.1]]}}, "density": {"method": "The volume that VASP's r²SCAN+rVV10 gave after the learned potential's quench.", "known_error": "It was 4% from the measured density (root mean square) in 45 oxide glasses and dense films.", "g_per_cm3": 7.68}, "thermal_conductivity": {"method": "Calculated by the harmonic theory of Allen and Feldman, in r²SCAN+rVV10 without spin, by our plane-wave PAW DFT code. That relaxed the cell's atoms again at its volume, to 0.003 eV/Å, and found its force constants by perturbation theory, at 500 eV and Γ. They were interpolated to 4×4×4 wavevectors, with the long-ranged forces of the Born charges. A mode's diffusivity sums its couplings to the others by the heat flux, and we gave that sum's delta function a Gaussian's standard deviation of 1.1 meV, which is four spacings of the lower half of the modes. The modes have Bose–Einstein statistics, and the structure is frozen at every temperature. Anharmonicity, the long free paths of sound waves, any electrons' heat and a film's interfaces are left out.", "known_error": "It usually reads low, and it failed its check on films. For about 55 bulk oxide glasses at room temperature, it gave a median 0.8 of the measured value, and 0.65 to 1.1 for eight in ten. About a quarter of those were measured as diffusivities, which we multiplied by our own heat capacities. For 19 oxide and nitride films the median was 0.8 too, but that range was 0.5 to 1.6, and it predicted the changes between one laboratory's films no better than assuming none. In–Zn and In–Ga–Zn oxides read 0.45 to 0.75, and no oxide of Hf or Zr could be checked. Other temperatures are nearly unchecked, and the cold values can be much lower still, as Si₃N₄'s was at 100 K.", "at_300_k_w_per_m_k": 0.707, "along_x_y_and_z_at_300_k_w_per_m_k": [0.81, 0.655, 0.657], "by_temperature_w_per_m_k": {"100 K": 0.356, "150 K": 0.489, "200 K": 0.586, "250 K": 0.656, "300 K": 0.707, "400 K": 0.772, "500 K": 0.809, "600 K": 0.832}}, "dielectric_response": {"method": "Perturbation theory in r²SCAN+rVV10 by our DFT code, on a shifted 2×2×2 mesh, with the ions' part from the harmonic modes at Γ. One soft mode can dominate that part in a cell.", "known_error": "These weren't themselves checked against measurements. In 356 oxide cells both constants were a median 2% above those of a method in VASP, whose static constant erred by about 25% against measured oxides. That one was 1.6 to 1.8 times too high for five of nine films with much La or Zr, and only 0.4 to 0.6 of the four highest measured constants, those of Nb₂O₅, SrTa₂O₆, LaLuO₃ and a bismuth borate.", "electronic_dielectric_constant": 4.57, "static_dielectric_constant": 27.1, "mean_born_charges_e": {"Bi": 4.5, "La": 4.3, "O": -2.59, "Ta": 6.28, "Zr": 5.32}}, "run_times": ["r²SCAN+rVV10 relaxation, perturbation theory with a field and Allen–Feldman sums in our DFT code (100 atoms): 644 s on 16 vCPUs (AMD EPYC)."]}